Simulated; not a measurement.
{"formula": "AgCrGeS3", "space_group": "Cmcm", "property": "orbital make-up of the electronic states", "method": {"name": "r²SCAN, with Löwdin's projections of the states", "program": "our DFT code", "known_error": "In our tests on 61 crystals, our DFT code and VASP agreed within 0.05 eV on a centre and 1 point on a share nine times in ten, but another choice of orbitals often changes a share by 10 to 60% of itself, and typically moves a centre by 0.1 eV, or by 0.3 for an early metal's d and 0.7 for a metal's p."}, "notes": ["Our DFT code projects the states on free atoms' orbitals, made orthogonal by Löwdin's method, and our own script averages over energy, so counts and shares are approximate.", "A shell's centre is the mean energy of the middle 80% of its filled states, over all its element's atoms, and its marks are the means around their 10% and 90% points. Its count includes its share of the bonds, so a formally empty shell has one too.", "Energies are from the valence-band top, and states are counted down to −12 eV, or −17 for Cr 3d, Ge 4s, Ge 4p and S 3p. A shell may have gaps between its marks, so its centre is a mean and needn't be a level. Weight in a distant band can pull a mark far out, and the centre too.", "The shares of the highest filled and the lowest empty state are means over any states that are degenerate with them. Those within 0.3 eV can differ, since a flatter band nearby can outweigh that state.", "The rest of the states lies in shells that aren't named, such as most elements' outer s, or in no orbital, as between the atoms. Most metals' empty p shells aren't projected on, so their neighbours' counts and shares take in part of that weight.", "The remaining notes are on the crystal's structure and ground state.", "r²SCAN can choose the wrong magnetic order, or give one to a crystal that really has none."], "caution": "The crystal's structure or ground state is in some doubt; see the notes after the results.", "values": {"filled_shells": {"Ag 4d": {"electrons_per_atom": 9.8, "centre_eV": -3.99, "lower_mark_eV": -5.0, "upper_mark_eV": -2.3}, "Cr 3d": {"electrons_per_atom": 4.7, "centre_eV": -2.37, "lower_mark_eV": -5.6, "upper_mark_eV": -0.8}, "Ge 4s": {"electrons_per_atom": 1.7, "centre_eV": -7.44, "lower_mark_eV": -12.5, "upper_mark_eV": -1.2}, "Ge 4p": {"electrons_per_atom": 2.1, "centre_eV": null, "lower_mark_eV": null, "upper_mark_eV": -1.2}, "S 3p": {"electrons_per_atom": 4.6, "centre_eV": -3.27, "lower_mark_eV": -6.0, "upper_mark_eV": -1.0}}, "shares_within_0.3_eV_of_the_valence_band_top_percent": {"S 3p": 55, "Cr 3d": 15, "Ag 4d": 10, "Ge 4s": 8, "Ge 4p": 8, "the rest": 4}, "shares_within_0.3_eV_of_the_conduction_band_bottom_percent": {"Cr 3d": 40, "Ge 4p": 20, "S 3p": 19, "Ge 4s": 2, "Ag 4d": 2, "the rest": 18}, "shares_of_the_highest_filled_state_percent": {"S 3p": 54, "Cr 3d": 18, "Ag 4d": 10, "Ge 4p": 8, "Ge 4s": 7, "the rest": 3}, "shares_of_the_lowest_empty_state_percent": {"Ge 4p": 31, "Cr 3d": 29, "S 3p": 18, "Ge 4s": 3, "Ag 4d": 1, "the rest": 17}}, "structure": {"cell": {"a": 3.492, "b": 14.06, "c": 9.545}, "sites": [["Ag", "4c", 0, 0.3126, 0.25], ["Cr", "4a", 0, 0, 0], ["Ge", "4c", 0, 0.6582, 0.25], ["S", "4c", 0, 0.0411, 0.25], ["S", "8f", 0, 0.3838, 0.0173]], "relaxed_in": "r²SCAN", "starting_structure": "a calculated one from the Open Quantum Materials Database"}, "ground_state": {"method": "r²SCAN", "program": "our DFT code", "energy_above_hull_meV_per_atom": 70, "magnetic_order": "antiferromagnetic"}, "notes_on_the_results": {"notes": ["Part of Ge 4p lies far down, among the s bands, which pull its lower mark down to −13.1 eV, and can pull its centre too, which comes out at −4.78 eV, so neither is given as a value.", "The remaining notes are on the crystal's structure and ground state.", "In rougher runs, whose k-points may differ, another magnetic order lies only 2.2 meV per Cr above the one that is given, and has a gap in r²SCAN that is about 0.4 eV narrower.", "Without a U, the gap in r²SCAN of a compound with moments on an open d shell can be several times too narrow."]}, "run_times": {"this_property": ["Our DFT code, r²SCAN single point with density of states (12 atoms, 243 k-points, 1,536-point k-mesh for the density of states, spin-polarised): 89 s on 16 vCPUs (AMD EPYC)."]}}